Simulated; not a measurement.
{"fragment": "N(CH3)2", "formula": "C2H6N", "face": "D0₂₃-ZrAl₃(110)", "about": "Part of a network of reactions for the thermal atomic layer deposition of ZrAl3 on itself. The slab was cut from the crystal at rev-vdW-DF2's lattice (a = 4.007, c = 17.296 Å), and is 8.6 Å thick, with its lowest 57% of atoms held and Al outermost. In rev-vdW-DF2 it had the lowest surface energy of 26 endings of 5 low-index faces that aren't polar, each in its smallest cell, at chemical potentials midway between those of the film's equilibria with its two neighbouring solids. In rev-vdW-DF2's tests of this slab with Cl, CO and an adatom, a finer k-mesh than the energies' moved an energy of adsorption by up to 0.03 eV (1.9%), a wider cell (where the site was the same) by 0.01 eV (0.7%), and more held layers by 0.05 eV (3.6%), where the percentages are of those energies' mean size. The film is taken to be this form of the crystal, though it may grow in another, or be amorphous.", "method": "Plane-wave PAW DFT. rev-vdW-DF2 made the structures and vibrations, from starts that learned potentials proposed, and r²SCAN+rVV10, optB88-vdW and RPBE are single points on those structures. optB88-vdW is close kin to rev-vdW-DF2, so their agreement shows little, and RPBE has no dispersion, so it binds large fragments too weakly. A star marks what is adsorbed. Each fragment is alone in its cell on a clean face, where a film that grows is crowded and rough. Energies are electronic, with no zero-point energy unless they say so. The slab is Al66Zr18, with its lowest 48 atoms held, in a cell of 1.47 nm² by 25 Å, with a dipole correction. Its k-mesh is 2×2 shifted for structures and 3×3 shifted for energies, which are extrapolated from a Gaussian smearing of 0.2 eV. Each energy had a search for lower electronic states. rev-vdW-DF2's also tested for a magnet, and the other methods have spin only where it found one. Free molecules and solids were relaxed in rev-vdW-DF2 too, in cells and meshes of their own, and each method has one cutoff for them and the slab. Atoms count as bonded within 1.22 times the sum of their covalent radii plus 0.1 Å, and hollows of different stacking aren't told apart. Wavenumbers are with the slab held still, so by the reduced mass the stretch of a bond to one of its atoms is too low, by up to about half where that atom is much the lighter.", "search": "The learned potential PET-MAD relaxed 112 starts, which were made by docking it at random sites. It then tried 64 changes to the lowest. Another learned potential relaxed 144 more starts. DFT relaxed 2 of the proposed structures.", "known_errors": ["Against 9 binding energies of H, O and small molecules on Ru, Rh and Ir, derived from measurements, the mean absolute error was 0.33 eV (29% of the mean size) in rev-vdW-DF2, 0.49 (43%) in r²SCAN+rVV10, 0.33 (29%) in optB88-vdW and 0.29 (25%) in RPBE. In rev-vdW-DF2, all of them were too strong. RPBE's error is mostly that of NH₃ and two alkanes, which it binds too weakly or not at all. In rev-vdW-DF2, 7 differences between them of over 0.2 eV (0.61 on average) were 25% off, and 100% had the right sign. So rev-vdW-DF2 missed our pass mark (0.2 eV and 25%, with differences under 50% off and 85% right in sign). Trends between faces are barely tested. No measured case had a halogen, a precursor or a large ligand, or was on Mo or a compound.", "A random 75 early fragments were searched again, about three times as hard and from another seed. In rev-vdW-DF2 that found a state over 0.1 eV lower (3% of a mean formation energy) in 6 of them, by at most 0.8 eV. The larger ones among them had had about 50 to 65 starts on PET-MAD, where later ones have 112."], "first_starts_that_became_something_else_on_PET-MAD": {"CH3NCH2* + H*": 3}, "formation_energy_eV": {"reaction": "2 CH4(g) + NH3(g) → N(CH3)2* + 2.5 H2(g)", "rev-vdW-DF2": 0.26, "r²SCAN+rVV10": 0.42, "optB88-vdW": 0.18, "RPBE": 1.29, "range": "1.11 eV, 207% of their mean size (0.24 eV without RPBE)", "signs": "agree"}, "in_rev-vdW-DF2": {"bonded": "N to 2 Al", "bonds_to_the_slab_Å": {"N5–Al(s)": [2.01, 2.02]}, "own_bonds_Å": {"C1–H2": 1.1, "C1–H3": 1.1, "C1–H4": 1.1, "C1–N5": 1.49, "N5–C6": 1.49, "C6–H7": 1.1, "C6–H8": 1.1, "C6–H9": 1.1}, "bader_charge_e": -0.92, "bader_charges_e": {"C1": 0.28, "H2": 0.01, "H3": 0.0, "H4": 0.0, "N5": -1.51, "C6": 0.29, "H7": 0.01, "H8": 0.0, "H9": 0.0}, "work_function_eV": {"clean": 4.21, "with_it": 3.85}, "largest_move_of_a_slab_atom_Å": 0.14, "wavenumbers_cm-1": "101 136 152 223 242 245 265 406 463 876 1008 1079 1090 1136 1198 1385 1411 1415 1433 1436 1452 2897 2900 2958 2961 3000 3002", "poses_and_their_eV_above_it_on_the_structures_mesh": [["N to 2 Al", 0.0], ["N to 2 Al", 0.56]], "structure_Å": "C1 0.00 0.00 2.31; H2 -0.65 0.64 1.69; H3 0.62 0.65 2.95; H4 -0.63 -0.63 2.95; N5 0.86 -0.84 1.44; C6 1.72 -1.69 2.31; H7 2.36 -2.33 1.69; H8 2.35 -1.05 2.95; H9 1.10 -2.33 2.95; Al(s) -0.16 -1.88 0.05; Al(s) 1.88 0.19 0.04"}, "run_times": ["a search for a fragment's poses with the learned potential PET-MAD (93 atoms): 699 s on 16 vCPUs (Intel Xeon).", "relaxations with a learned potential, and not DFT (93 atoms): 34 s on one shared H100.", "rev-vdW-DF2 relaxation of a slab, 3 runs (84 to 93 atoms): 34 to 71 s each on 16 vCPUs (AMD EPYC, Intel Xeon).", "rev-vdW-DF2 single point on a slab, with a search for lower electronic states, 3 runs (84 to 93 atoms): 63 to 312 s each on 16 vCPUs (AMD EPYC, Intel Xeon).", "r²SCAN+rVV10 single point on a slab, with a search for lower electronic states, 2 runs (84 to 93 atoms): 99 to 154 s each on 16 vCPUs (AMD EPYC).", "optB88-vdW single point on a slab, with a search for lower electronic states, 2 runs (84 to 93 atoms): 56 to 68 s each on 16 vCPUs (AMD EPYC, Intel Xeon).", "RPBE single point on a slab, with a search for lower electronic states, 2 runs (84 to 93 atoms): 31 to 42 s each on 16 vCPUs (AMD EPYC).", "rev-vdW-DF2 force constants of an adsorbate by finite differences in the DFT code, 2 runs (93 atoms): 478 to 826 s each on 16 vCPUs (AMD EPYC, Intel Xeon)."]}